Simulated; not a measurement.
{"formula": "ZrAuGa", "space_group": "P-6m2", "property": "orbital make-up of the electronic states", "method": {"name": "r²SCAN, with Löwdin's projections of the states", "program": "our DFT code", "known_error": "In our tests on 61 crystals, our DFT code and VASP agreed within 0.05 eV on a centre and 1 point on a share nine times in ten, but another choice of orbitals often changes a share by 10 to 60% of itself, and typically moves a centre by 0.1 eV, or by 0.3 for an early metal's d and 0.7 for a metal's p."}, "notes": ["Our DFT code projects the states on free atoms' orbitals, made orthogonal by Löwdin's method, and our own script averages over energy, so counts and shares are approximate.", "A shell's centre is the mean energy of the middle 80% of its filled states, over all its element's atoms, and its marks are the means around their 10% and 90% points. Its count includes its share of the bonds, so a formally empty shell has one too.", "Energies are from the Fermi level, and states are counted down to −12 eV, or −17 for Zr 4d, Ga 4s and Ga 4p. A shell may have gaps between its marks, so its centre is a mean and needn't be a level. Weight in a distant band can pull a mark far out, and the centre too.", "Densities of states are of both spins, and are converged to about 5%, except beside narrow peaks and in dips. Those at the Fermi level are averaged over about 0.1 eV, so beside a steep edge they take in its tail.", "The rest of the states lies in shells that aren't named, such as most elements' outer s, or in no orbital, as between the atoms. Most metals' empty p shells aren't projected on, so their neighbours' counts and shares take in part of that weight.", "These states are calculated without spin–orbit coupling, which would split Au 5d."], "caution": "The crystal's structure or ground state is in some doubt; see the notes after the results.", "structure": {"cell": {"a": 4.344, "c": 6.796}, "sites": [["Zr", "1a", 0, 0, 0], ["Zr", "1b", 0, 0, 0.5], ["Au", "2h", "1/3", "2/3", 0.2119], ["Ga", "2i", "2/3", "1/3", 0.2888]], "relaxed_in": "r²SCAN", "starting_structure": "a calculated one from the Materials Project"}, "values": {"filled_shells": {"Zr 4d": {"electrons_per_atom": 3.0, "centre_eV": -2.46, "lower_mark_eV": -6.7, "upper_mark_eV": -0.6}, "Au 5d": {"electrons_per_atom": 9.4, "centre_eV": -5.63, "lower_mark_eV": -6.6, "upper_mark_eV": -4.0}, "Ga 4s": {"electrons_per_atom": 1.2, "centre_eV": -7.18, "lower_mark_eV": -9.3, "upper_mark_eV": -2.8}, "Ga 4p": {"electrons_per_atom": 2.6, "centre_eV": -3.2, "lower_mark_eV": -6.9, "upper_mark_eV": -1.0}}, "states_at_the_fermi_level_per_eV_per_atom": 0.3, "mean_states_per_eV_per_atom_in_ranges_from_the_fermi_level": {"−1.5 to 0 eV": 0.55, "−0.3 to 0 eV": 0.12, "0 to 0.3 eV": 0.42, "0 to 1.5 eV": 0.62}, "shares_at_the_fermi_level_percent": {"Zr 4d": 77, "Ga 4p": 10, "Au 5d": 9, "Ga 4s": 1, "the rest": 3}, "states_at_the_fermi_level_per_eV_per_atom_of_its_element": {"Zr 4d": 0.7, "Au 5d": 0.081, "Ga 4s": 0.006, "Ga 4p": 0.094}}, "ground_state": {"method": "r²SCAN", "program": "our DFT code", "energy_above_hull_meV_per_atom": 0, "magnetic_order": "none"}, "notes_on_the_results": {"notes": ["Within 1.5 eV of the Fermi level the density of states, per eV and atom and averaged over about 0.1 eV, is highest (1.20) at +1.40 eV. Within 1.5 eV of the Fermi level it is lowest (0.083) at −0.20 eV.", "The remaining notes are on the crystal's structure and ground state.", "Learned potentials relaxed some other structures of this formula and put them higher, and DFT didn't calculate them, so one may still be lower."]}, "run_times": {"this_property": ["Our DFT code, r²SCAN single point with density of states (6 atoms, 600 k-points, 3,240-point k-mesh for the density of states): 67 s on 4 vCPUs (Intel Xeon)."]}}